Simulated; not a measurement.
{"formula": "CaGa2O4", "space_group": "P2_1/c", "property": "point defect", "of": {"defect": "F on O's site", "site": ["O", "4e", 0.029, 0.5285, 0.825]}, "method": {"name": "r²SCAN supercell at one k-point, searched from several starting structures in PBEsol, corrected for its size, and set against HSE06's band edges", "program": "VASP 6.6.1, with our DFT code for the band edges and the permittivity, and pydefect 0.10.1 for the correction", "known_error": "Twenty donors' levels were 0.15 eV from measured ones on average, but the seven deeper than 0.1 eV were 0.4 off and the worst 1.4; formation energies were 0.5 eV off for Schottky and Frenkel pairs, nearly all in halides, and a like calculation of neutral oxygen vacancies was 0.8 eV off."}, "notes": ["The remaining notes are on the crystal's structure and ground state.", "The gap in r²SCAN is typically 20 to 30% too narrow, by our tests."], "caution": "Some of these results are doubtful; see the notes after them.", "values": {"host_band_gap_eV": 4.88, "stable_charges": [1, -1], "transition_levels": [{"charges": "+1/-1", "above_valence_band_eV": 4.11, "below_conduction_band_eV": 0.77}], "formation_energy_with_fermi_level_at_valence_band_top_eV": {"+1": -2.38, "-1": 5.85}, "formation_energy_with_fermi_level_in_mid_gap_eV": 0.06, "growth_for_these_energies": {"favours_the_defect": "most", "chemical_potentials_from_elements_at_0_K_eV": {"F": -4.7, "O": -3.4}, "in_equilibrium_with": ["solid CaGa₄O₇ from the Materials Project", "solid Ca₃Ga₄O₉ from the Materials Project", "solid CaF₂ from the Materials Project", "solid GaO from our own calculations"]}}, "structure": {"cell": {"a": 7.967, "b": 8.807, "c": 10.588, "beta": 94.86}, "sites": [["Ca", "4e", -0.0009, 0.2127, 0.1297], ["Ca", "4e", 0.4615, 0.236, 0.1468], ["Ga", "4e", 0.1749, 0.554, 0.1392], ["Ga", "4e", 0.2356, 0.059, 0.3698], ["Ga", "4e", 0.2898, 0.6096, 0.6177], ["Ga", "4e", 0.3011, 0.0951, 0.8907], ["O", "4e", 0.029, 0.5285, 0.825], ["O", "4e", 0.1362, 0.7426, 0.0702], ["O", "4e", 0.2085, 0.0703, 0.044], ["O", "4e", 0.2317, 0.2454, 0.2856], ["O", "4e", 0.2753, 0.0848, 0.5411], ["O", "4e", 0.2752, 0.587, 0.303], ["O", "4e", 0.3723, 0.5633, 0.7819], ["O", "4e", 0.4871, 0.6639, 0.5525]], "relaxed_in": "r²SCAN", "starting_structure": "a measured one from the Crystallography Open Database"}, "ground_state": {"method": "r²SCAN", "program": "our DFT code", "energy_above_hull_meV_per_atom": 1, "magnetic_order": "none"}, "notes_on_the_results": {"notes": ["Charges from +1 to −1 were calculated, in a supercell of 112 atoms whose images lie 11.9 Å apart. There, at one mean-value k-point, away from Γ, VASP relaxed 15 defect structures with PBEsol, and then, with r²SCAN, the best at each charge that the defect held. A relaxation stops, often at its first step in the second functional, once it is predicted to gain under 4 meV more in the first or 8 meV in the second, and that gain is counted. One that runs out of steps may have up to 50 meV left. The size correction (after Kumagai and Oba) uses a static permittivity of 9.2 to 11.5 by axis. Of three sites it is on the one that is lowest at a charge of +1, by 0.02 and 0.21 eV in PBEsol. Its other charges were started only there, and on another site its levels may differ. Of the eight sites that O has, only three were calculated.", "Aligned by the mean electrostatic potential, HSE06's valence-band top lies 0.77 eV below r²SCAN's, and its conduction-band bottom 0.35 eV above r²SCAN's, whose gap is 3.76 eV with the supercell's settings. Unless it is said below, a deep level stays put while those edges move, so its depth changes by that edge's shift.", "The level (+1/−1) takes more than one electron at once (negative U), and there the charge 0 lies 0.10 eV higher with its electron self-trapped (and its self-interaction taken out).", "At a charge of +1, it has 2 Ga at 1.99 Å and 1 Ca at 2.49 Å, where O had 2 Ga at 1.85 Å and 1 Ca at 2.34 Å. At a charge of −1, it has 4 Ga at 2.15 to 2.72 Å, 2 O at 2.62 Å and 2 Ca at 2.69 to 2.73 Å, where O had 2 Ga at 1.85 Å and 1 Ca at 2.34 Å, and lies 1.6 Å off the site.", "These energies put the crystal 1 meV per atom above its competing phases of other formulas, which is within the functional's error, so it is taken as level with them, which narrows the chemical potentials' range or fixes them.", "The following capture's numbers are only for information, and aren't settled, since one of its two states is never stable. At a charge of 0 the defect can capture a hole from the valence-band top, which frees 4.22 eV. The atoms then move, by 7.9 amu^½ Å in mass-weighted distance, and give 2.06 eV to phonons, so the emission peaks at 2.16 eV. Of that relaxation, 0.34 eV is the correction for the cell's size, mostly for the ions' polarisation beyond it. The motion and its forces are only those within the cell. By the forces that set off that motion, the phonons' mean energy is 42 meV, and so the Huang–Rhys factor is 50. That makes the band 0.69 eV wide at half its height in the cold, and 0.84 eV at 300 K. The two states' parabolas cross 0.56 eV up, which is the classical barrier to capture without light. Any error in HSE06's gap passes into these energies. This capture is at the level (+1/0), 4.22 eV above the valence-band top and 0.66 eV below the conduction-band bottom. That isn't among the levels above, since the state at a charge of 0 misses being stable by 0.10 eV where it comes nearest. In that state the electron traps itself. 42% of its orbital is on one Ga, with 36% in all on three O nearby. The Ga's 3 bonds to O, of 1.80 to 1.83 Å, lengthen by 0.08 Å, and its bond to F, of 1.98 Å, lengthens by 0.88 Å. The Ga moves 0.82 Å relative to those neighbours.", "With the Fermi level at the valence-band top, the formation energy is 1.84 eV at a charge of 0. By these runs that charge is never stable.", "F₂ and O₂ are taken as no richer than at 1000 K and 1 bar, and all else is at 0 K. With the Fermi level less than 2.38 eV above the valence-band top its energy is below zero, so it would form until it had pushed the Fermi level back.", "Only the nearest neighbours are listed, so longer bonds may be left out. HSE06 often makes so wide a gap too narrow, by a few tenths of an eV or, in the widest, by over 2 eV, so levels may lie further from one edge or both than is given, and one just inside the true gap may be missed. The edges' error also passes into the formation energies of charged states, and of those with a shallow or localised carrier.", "Another form of this crystal is 3 meV per atom lower, so this one may be unstable to a distortion that this supercell can't hold."]}, "run_times": {"this_property": ["Our DFT code, r²SCAN single point (56 atoms, 18 k-points): 14 s on 16 vCPUs (AMD EPYC).", "Our DFT code, HSE06 single point (56 atoms, 8 k-points): 2.6 min on 32 vCPUs (AMD EPYC).", "Our DFT code, r²SCAN single point with band energies (56 atoms, 36 k-points, bands at 4 k-points): 22 s on 16 vCPUs (AMD EPYC).", "Our DFT code, r²SCAN DFPT Γ-point phonons, permittivity and Born charges with their ground state (56 atoms, 18 k-points, further k-points of its own for the field's response): 12 min on 16 vCPUs (AMD EPYC).", "pydefect, finite-size charge corrections, 17 runs: 2 to 3 s each on 4 vCPUs (AMD EPYC), summing to 45 s.", "Its runs, timed or not, include those on the perfect crystal, and any on an element, but not those behind its hull of competing phases."]}}